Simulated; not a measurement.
{"material": "amorphous SiO₂/largely crystalline HfO₂ with an oxide layer of 75% Gd and 25% B", "family": "dipole layers between amorphous silica and largely crystalline hafnia", "design": {"dopant": "B", "codopant": "Gd", "share": 75}, "added_cations_1e14_per_cm2": {"B": 1.81, "Gd": 5.44}, "method": "Learned potentials made this structure. NEP89 quenched the two films, and PET-MAD relaxed them, and then, with every mass set to 25 u, melted the middle of the stack at 5000 K, held it at 3200 K for 4.5 ps, cooled it to 1400 K in 9 ps and then to 100 K, and relaxed it. r²SCAN in VASP at 420 eV (PAW, Γ point, dipole correction) then relaxed it for up to 12 steps, towards 0.12 eV/Å. Atoms tagged 0 stayed where the potentials put them, and those tagged 2 moved as one body. A threshold shift is the vacuum step of a blank, which is the same stack with a layer of HfO₂, less this stack's. The learned potential is poor for open 4f shells, so it melted Y in place of Gd, and only the DFT relaxation tells the two apart. There Gd is trivalent, with its 4f electrons held in the core, so their levels are left out of the gap. Our DFT code has no PAW file of Eu, Gd or Yb with 4f in the core, so VASP calculated these cells. The undoped ones are our DFT code's.", "check_against_measurements": "This method missed its check: for six elements, differences between mean shifts were 0.32 V off, where 0.25 was allowed and predicting no change gives 0.44. That supports a large change's direction, and not its size. The other quantities are unchecked. No measured shift was compared for B. Measured with Gd alone, in other stacks: about −0.35 V from a cap of unknown dose, though +0.11 V without the gate's silicon overlayer (Caraveo-Frescas et al., Applied Physics Letters, 2012).", "limits": "There is no silicon channel, gate metal or fixed charge, and the layer was put at the interface by hand. The potentials have no explicit long-range electrostatics. PET-MAD's energies favour large dipoles more than r²SCAN's do, so it probably exaggerates differences between layers. The slab's free faces can set its gap. The melt's height is fixed by an assumed volume for each oxide, which the added thickness mostly repeats.", "note": "This is one small glass. Its step scatters from glass to glass by 0.6 to 1.2 V, depending on the layer, so only the mean of many is a prediction. A state's shares are of its weight inside VASP's PAW spheres, and another division would give other shares.", "zero_of_the_shifts": "The blank only adds HfO₂ to HfO₂, which should shift nothing, yet its vacuum step lies 0.26 ± 0.05 V from that of the stack with no layer, for an unknown cause. So the zero of these shifts is unsure by about that much, and those from the blank were mostly more negative than the measured ones.", "threshold_shift_of_all_cells_V": {"mean": -0.361, "standard_error": 0.087, "cells": 128, "mean_from_the_stack_with_no_layer": -0.096}, "r2SCAN": {"vacuum_step_hafnia_less_silica_eV": 0.173, "slab_gap_eV": 3.693, "highest_filled_state_shares": {"O": 0.9, "Si": 0.0, "Hf": 0.09, "Gd": 0.01, "B": 0.0}, "lowest_empty_state_shares": {"O": 0.5, "Si": 0.38, "Hf": 0.0, "Gd": 0.12, "B": 0.0}, "threshold_shift_V": -1.318, "largest_force_left_eV_per_angstrom": 0.232, "dopants": {"B": {"effective_coordination_number": 2.91, "oxygen_bond_angstrom": 1.371, "share_of_its_oxygens_on_Si": 0.33, "share_of_its_oxygens_on_Hf": 0.67}, "Gd": {"effective_coordination_number": 4.99, "oxygen_bond_angstrom": 2.269, "share_of_its_oxygens_on_Si": 0.72, "share_of_its_oxygens_on_Hf": 0.4}}, "Si_O_Si_bridges": 39, "oxygens_on_one_Si": 18, "O_O_bonds": 0}, "structure_from_the_learned_potentials": {"cell_angstrom": [10.5, 10.5, 29.0], "elements": "O O O O O O O O O Si O O Si Si O Si Si Si O O O O O O O Si O O O O O Si O O O O O O O O O O Si Si Si O Si O O O Si O O O Si Si O O Si Si Si O Si O Si Si O O Si O Si Si O Hf O O Hf Hf Hf O O Hf Hf O O O O Hf O O O O Hf Hf Hf Hf Hf O O O O Hf Hf O O O Hf O Hf O O O Hf Hf O O Hf O O Hf O Hf O O O Hf Hf O O O O O O Hf O O O O O O O O O O O Gd Gd O O Gd Gd O O Gd B O Gd O O B O O O O", "tags": "01101110110101000101001000100111001000011100110111111101000100000100111121112212122111121122111111222112222212221121222222121221111122122212111111111111111111111111", "positions_angstrom": [[2.528, 2.356, 7.695], [3.329, 9.045, 10.103], [9.29, 0.384, 10.514], [9.384, 2.866, 5.422], [0.432, 5.228, 15.577], [0.614, 8.176, 13.062], [10.095, 0.687, 13.806], [5.701, 1.542, 8.081], [5.297, 2.055, 10.707], [1.958, 8.254, 9.741], [9.777, 0.232, 5.692], [0.47, 5.478, 12.548], [1.121, 2.605, 8.469], [1.105, 0.778, 14.361], [4.651, 5.591, 5.153], [5.046, 5.304, 8.307], [5.757, 1.38, 6.468], [10.393, 0.119, 9.307], [10.267, 6.33, 7.508], [9.269, 2.768, 11.877], [6.161, 8.542, 7.81], [0.676, 4.146, 8.313], [3.526, 9.801, 16.014], [8.3, 8.687, 6.141], [2.06, 7.514, 8.293], [2.782, 2.344, 6.077], [4.786, 10.46, 12.032], [6.246, 7.569, 5.367], [6.214, 5.723, 7.275], [0.816, 9.399, 9.832], [0.909, 1.488, 9.67], [0.468, 6.944, 11.991], [2.756, 3.814, 5.389], [6.211, 10.37, 5.993], [7.661, 2.359, 9.706], [10.495, 1.789, 7.628], [9.468, 9.701, 8.147], [2.093, 6.323, 5.984], [4.251, 1.66, 5.854], [5.817, 8.554, 10.631], [5.572, 2.097, 13.424], [7.653, 7.221, 9.43], [6.706, 8.83, 6.313], [8.045, 3.649, 6.009], [4.397, 9.09, 11.307], [7.331, 0.868, 11.902], [3.29, 5.213, 5.971], [7.358, 5.866, 11.682], [1.344, 2.398, 14.807], [4.972, 6.601, 9.274], [5.718, 1.278, 12.082], [5.598, 4.014, 9.094], [7.796, 8.568, 13.614], [1.606, 7.124, 10.83], [1.117, 7.121, 7.022], [8.424, 1.758, 11.024], [1.428, 1.684, 5.428], [7.371, 4.934, 5.181], [9.78, 4.975, 8.274], [1.454, 6.256, 16.296], [6.162, 5.963, 5.67], [6.855, 2.518, 6.032], [9.676, 9.382, 6.576], [8.59, 4.231, 7.449], [10.389, 1.69, 5.996], [6.15, 7.752, 9.222], [3.717, 4.89, 7.501], [0.492, 8.458, 6.331], [8.403, 6.359, 10.593], [9.277, 5.253, 9.778], [6.062, 2.492, 9.358], [7.132, 8.866, 15.084], [3.544, 9.052, 23.847], [3.0, 4.145, 18.436], [0.235, 5.548, 20.222], [2.21, 0.306, 17.792], [1.795, 2.651, 23.417], [1.795, 7.9, 23.415], [5.129, 0.864, 16.099], [7.046, 6.611, 23.784], [3.415, 5.313, 20.14], [3.544, 5.236, 22.317], [5.295, 7.899, 23.416], [0.556, 7.655, 16.272], [6.087, 2.632, 16.35], [5.144, 5.548, 14.132], [3.627, 0.355, 20.219], [0.048, 10.486, 22.316], [7.055, 2.368, 19.078], [2.608, 3.756, 16.452], [0.042, 3.801, 23.841], [5.293, 9.366, 22.028], [8.753, 1.297, 19.703], [5.371, 1.317, 19.7], [5.186, 6.749, 19.576], [9.989, 8.505, 17.769], [4.949, 6.463, 16.106], [1.839, 5.904, 17.885], [0.046, 6.612, 23.783], [3.546, 1.361, 23.79], [1.795, 4.115, 22.025], [6.876, 9.143, 18.379], [1.823, 0.972, 19.631], [8.797, 9.37, 22.024], [1.797, 1.389, 21.835], [8.798, 6.641, 21.829], [8.795, 2.649, 23.41], [0.046, 9.053, 23.841], [6.389, 3.935, 17.922], [7.042, 3.8, 23.836], [5.291, 1.387, 21.829], [7.046, 1.36, 23.78], [8.958, 4.98, 19.491], [1.857, 6.907, 19.777], [5.295, 6.638, 21.832], [4.598, 2.892, 18.712], [5.293, 2.65, 23.41], [8.794, 4.118, 22.022], [8.8, 1.39, 21.828], [0.044, 5.235, 22.315], [1.797, 6.637, 21.832], [7.045, 10.484, 22.314], [0.022, 0.345, 20.195], [3.545, 3.802, 23.843], [0.832, 8.457, 19.13], [7.044, 5.235, 22.315], [3.545, 10.484, 22.321], [1.824, 2.831, 19.222], [2.149, 0.097, 13.37], [5.518, 0.165, 17.971], [5.572, 7.726, 17.618], [4.74, 5.341, 17.912], [1.798, 9.364, 22.023], [8.796, 7.902, 23.412], [7.002, 0.116, 20.183], [3.544, 6.61, 23.787], [0.045, 1.36, 23.787], [5.292, 4.116, 22.021], [3.592, 7.861, 19.706], [7.045, 9.051, 23.84], [9.138, 6.824, 18.266], [6.589, 5.298, 16.245], [6.908, 5.15, 19.875], [2.893, 6.703, 15.598], [9.496, 7.4, 11.305], [2.544, 8.666, 14.209], [9.407, 9.594, 12.555], [6.697, 8.015, 19.893], [9.531, 3.059, 19.615], [5.988, 7.031, 12.879], [6.414, 3.811, 14.471], [8.049, 8.333, 16.324], [3.526, 1.84, 15.453], [10.259, 3.786, 13.602], [2.527, 2.718, 15.604], [4.016, 8.088, 12.526], [8.804, 5.844, 16.155], [8.46, 4.44, 14.444], [5.775, 7.947, 14.949], [2.371, 10.325, 16.562], [1.218, 10.316, 15.729], [8.413, 4.353, 17.67], [8.743, 10.088, 18.268], [6.631, 10.378, 15.282]]}, "structure_after_r2SCAN": {"cell_angstrom": [10.5, 10.5, 29.0], "elements": "O O O O O O O O O Si O O Si Si O Si Si Si O O O O O O O Si O O O O O Si O O O O O O O O O O Si Si Si O Si O O O Si O O O Si Si O O Si Si Si O Si O Si Si O O Si O Si Si O Hf O O Hf Hf Hf O O Hf Hf O O O O Hf O O O O Hf Hf Hf Hf Hf O O O O Hf Hf O O O Hf O Hf O O O Hf Hf O O Hf O O Hf O Hf O O O Hf Hf O O O O O O Hf O O O O O O O O O O O Gd Gd O O Gd Gd O O Gd B O Gd O O B O O O O", "tags": "01101110110101000101001000100111001000011100110111111101000100000100111121112212122111121122111111222112222212221121222222121221111122122212111111111111111111111111", "positions_angstrom": [[2.528, 2.356, 7.695], [3.311, 8.969, 10.082], [9.247, 0.335, 10.522], [9.384, 2.866, 5.422], [0.197, 5.055, 15.58], [0.521, 8.057, 13.091], [9.997, 0.501, 13.675], [5.701, 1.542, 8.081], [5.222, 1.99, 10.666], [1.922, 8.214, 9.756], [9.777, 0.232, 5.692], [0.413, 5.374, 12.509], [1.121, 2.605, 8.469], [1.009, 0.591, 14.227], [4.651, 5.591, 5.153], [5.046, 5.304, 8.307], [5.757, 1.38, 6.468], [10.375, 0.096, 9.348], [10.267, 6.33, 7.508], [9.15, 2.692, 11.926], [6.161, 8.542, 7.81], [0.676, 4.146, 8.313], [3.306, 9.591, 16.082], [8.3, 8.687, 6.141], [2.06, 7.514, 8.293], [2.782, 2.344, 6.077], [4.701, 10.363, 12.005], [6.246, 7.569, 5.367], [6.214, 5.723, 7.275], [0.802, 9.372, 9.834], [0.891, 1.477, 9.664], [0.402, 6.856, 11.995], [2.756, 3.814, 5.389], [6.211, 10.37, 5.993], [7.617, 2.318, 9.726], [10.495, 1.789, 7.628], [9.468, 9.701, 8.147], [2.093, 6.323, 5.984], [4.251, 1.66, 5.854], [5.838, 8.572, 10.574], [5.427, 1.994, 13.353], [7.649, 7.164, 9.398], [6.706, 8.83, 6.313], [8.045, 3.649, 6.009], [4.397, 8.993, 11.265], [7.23, 0.755, 11.858], [3.29, 5.213, 5.971], [7.26, 5.728, 11.587], [1.236, 2.2, 14.701], [4.964, 6.6, 9.265], [5.616, 1.183, 12.031], [5.583, 4.007, 9.095], [7.536, 8.298, 13.688], [1.526, 7.074, 10.82], [1.117, 7.121, 7.022], [8.356, 1.676, 11.041], [1.428, 1.684, 5.428], [7.371, 4.934, 5.181], [9.78, 4.975, 8.274], [1.202, 6.064, 16.355], [6.162, 5.963, 5.67], [6.855, 2.518, 6.032], [9.676, 9.382, 6.576], [8.59, 4.231, 7.449], [10.389, 1.69, 5.996], [6.161, 7.737, 9.209], [3.717, 4.89, 7.501], [0.492, 8.458, 6.331], [8.344, 6.27, 10.573], [9.276, 5.207, 9.774], [6.032, 2.478, 9.368], [6.794, 8.613, 15.126], [3.248, 8.635, 23.835], [2.734, 3.776, 18.415], [-0.038, 5.143, 20.214], [1.704, -0.247, 17.816], [1.499, 2.235, 23.404], [1.5, 7.484, 23.402], [4.909, 0.616, 16.205], [6.751, 6.194, 23.771], [3.126, 4.879, 20.137], [3.248, 4.82, 22.304], [4.999, 7.483, 23.403], [0.23, 7.406, 16.477], [5.954, 2.326, 16.406], [4.899, 5.283, 14.198], [3.338, -0.009, 20.197], [-0.248, 10.07, 22.304], [6.75, 2.051, 19.156], [2.399, 3.545, 16.402], [-0.253, 3.385, 23.828], [4.998, 8.95, 22.015], [8.454, 0.958, 19.724], [5.079, 0.971, 19.718], [4.91, 6.384, 19.612], [9.748, 8.24, 18.016], [4.669, 6.178, 16.176], [1.593, 5.58, 17.901], [-0.25, 6.196, 23.771], [3.25, 0.945, 23.777], [1.5, 3.699, 22.013], [6.593, 8.785, 18.434], [1.52, 0.561, 19.64], [8.501, 8.954, 22.011], [1.501, 0.972, 21.823], [8.502, 6.225, 21.817], [8.499, 2.233, 23.397], [-0.25, 8.637, 23.829], [6.137, 3.63, 17.984], [6.746, 3.383, 23.824], [4.996, 0.971, 21.817], [6.75, 0.944, 23.768], [8.68, 4.63, 19.536], [1.594, 6.487, 19.812], [4.999, 6.222, 21.819], [4.323, 2.507, 18.622], [4.997, 2.234, 23.398], [8.498, 3.702, 22.01], [8.505, 0.974, 21.815], [-0.252, 4.819, 22.302], [1.502, 6.221, 21.819], [6.749, 10.067, 22.302], [-0.291, -0.022, 20.19], [3.249, 3.386, 23.83], [0.543, 8.068, 19.373], [6.748, 4.819, 22.302], [3.249, 10.068, 22.308], [1.589, 2.384, 19.098], [2.113, -0.052, 13.271], [5.275, -0.172, 18.003], [5.258, 7.413, 17.669], [4.466, 5.001, 17.933], [1.502, 8.948, 22.011], [8.5, 7.486, 23.399], [6.693, -0.248, 20.184], [3.249, 6.194, 23.774], [-0.251, 0.944, 23.774], [4.997, 3.7, 22.008], [3.308, 7.451, 19.766], [6.75, 8.635, 23.828], [8.796, 6.591, 18.405], [6.332, 5.059, 16.33], [6.603, 4.777, 19.892], [2.62, 6.538, 15.652], [9.412, 7.299, 11.328], [2.564, 8.518, 14.15], [9.142, 9.392, 12.586], [6.399, 7.646, 19.93], [9.242, 2.703, 19.599], [5.825, 6.709, 12.916], [6.254, 3.573, 14.565], [7.66, 8.078, 16.397], [3.373, 1.616, 15.484], [10.135, 3.741, 13.658], [2.368, 2.502, 15.561], [4.006, 7.932, 12.424], [8.544, 5.702, 16.248], [8.244, 4.412, 14.407], [5.422, 7.708, 14.974], [2.066, 10.005, 16.551], [1.058, 10.106, 15.566], [8.152, 4.09, 17.702], [8.438, 9.783, 18.311], [6.317, 10.146, 15.237]]}, "run_times": ["melt and quench of 2 cells with the learned potential PET-MAD, 64 runs (164 atoms): 2,567 to 9,556 s each on 4 vCPUs (AMD EPYC, Intel Xeon).", "r²SCAN relaxation in VASP, 128 runs (164 atoms): 756 to 5,720 s each on 16 vCPUs (AMD EPYC, Intel Xeon).", "HSE06 single point in VASP, 4 runs (164 atoms): 1,456 to 2,248 s each on 16 vCPUs (AMD EPYC, Intel Xeon)."]}